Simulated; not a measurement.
{"formula": "V3Au2", "space_group": "I4/mmm", "property": "dilute substitutional solute", "of": {"solute": "Rh"}, "method": {"name": "r²SCAN supercell, relaxed in a fixed cell and corrected for its strain", "program": "dft", "known_error": "In pure non-magnetic metals, plain r²SCAN missed 22 measured heats of solution by 0.13 eV on average and up to 0.5, 32 changes of volume by 0.6 Å³ and up to 3.8, with transition metals' the worst, and 18 bindings with a vacancy by 0.07 eV and up to 0.2, and all three heats at saturation were 0.3 to 0.7 eV too high; no compound was checked; no magnet was checked in this functional."}, "notes": ["One atom of Rh took the place of one of Au or V in an antiferromagnetic supercell of 60 atoms that repeats every 9.8 Å, and the atoms were relaxed in the fixed cell. Each of three unlike sites was calculated.", "An element's sites are numbered in the order in which the structure lists them.", "The values leave out spin–orbit coupling.", "The remaining notes are on the crystal's structure and ground state.", "r²SCAN can give a metal moments that are too large, or that the real one lacks, and can choose the wrong order."], "structure": {"cell": {"a": 3.114, "c": 15.664}, "sites": [["V", "2a", 0, 0, 0], ["V", "4e", 0, 0, 0.4126], ["Au", "4e", 0, 0, 0.1897]], "relaxed_in": "r²SCAN", "starting_structure": "a calculated one from the Open Quantum Materials Database"}, "values": {"replaces": "Au", "heat_of_solution_from_its_element_eV": -0.47, "chemical_potential_of_the_replaced_atom_for_that_heat_from_its_element_eV": -0.21, "heat_of_solution_at_saturation_eV": 0.71, "change_of_volume_Å3_per_solute_atom": -4.6}, "ground_state": {"method": "r²SCAN", "program": "dft", "energy_above_hull_meV_per_atom": 16, "magnetic_order": "antiferromagnetic"}, "notes_on_the_results": {"notes": ["Its heat of solution on Au is −0.47 eV, counted from fcc Rh (space group Fm-3m), so dissolving it gives off heat. That is for the growth of the host that favours the solute most, with a chemical potential, counted from the element at 0 K, of −0.21 eV for Au, in equilibrium with solid VAu₂ from the Materials Project and solid V₃Au from the Materials Project. The heat would be −0.13 eV on V2 and 0.02 eV on V1, in the growth that favours each. At saturation the heat on Au is 0.71 eV, with chemical potentials, counted from the elements at 0 K, of −1.18 eV for Rh and −0.21 eV for Au, in equilibrium with solid V₃Au from the Materials Project and solid V₃Rh from the Materials Project. The higher the heat at saturation, the less dissolves.", "With the Rh on Au, relaxing moves the nearest atoms: 5 V by between 0.08 Å inwards and 0.05 Å outwards; 8 Au by 0.03 Å inwards on average. The Rh ends 0.18 Å off the site, and as nearest neighbours has 5 V at 2.55 to 2.85 Å and 8 Au at 2.98 to 3.10 Å. By the cell's stress and the host's bulk modulus, each atom of Rh would shrink the crystal by 4.6 Å³, or 31% of a mean atom's volume. The Rh has next to no moment.", "On V2 the Rh would change the volume by +0.4 Å³, has a moment of 0.35 μB, and has 5 V at 2.56 to 2.65 Å and 4 Au at 2.80 Å. On V1 it would change the volume by +2.0 Å³, has next to no moment, and has 12 V at 2.66 to 3.12 Å and 2 Au at 2.91 Å.", "No site between the atoms was calculated. Each cell was relaxed again after the Rh had been pushed 0.3 Å off its place, so that no symmetry could hold it. That gained no more than 0.02 eV. A lower form may still have been missed. Zero-point motion and the entropy of vibrations are left out."]}, "run_times": {"this_property": ["Choice of a supercell: 6 s on 16 vCPUs (Intel Xeon).", "r²SCAN single point, 12 runs (spin-polarised): from 2.0 min (60 atoms, 24 k-points) to 13 min (60 atoms, 175 k-points) on 16 vCPUs (Intel Xeon), summing to 55 min.", "r²SCAN relaxation in a fixed cell, 9 runs (60 atoms, 24 k-points, spin-polarised): from 2.6 min (4 steps) to 10 min (8 steps) on 16 vCPUs (Intel Xeon), summing to 41 min.", "Together these used 26 vCPU-hours.", "Its runs, timed or not, include those on the perfect crystal, but not any shared ones behind its elements' energies and its competing phases."]}}